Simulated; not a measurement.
{"subject": "Segregation of S in place of Sc to the coincidence interface of Al3Sc(111) with Si-terminated 3C-SiC(111)", "series": ["Guests in place of Sc at the coincidence interface of Al3Sc(111) with Si-terminated 3C-SiC(111), in which the guest changes", "S in place of Sc at the interfaces of Al3Sc (L12), in which the other material or the faces that meet changes"], "method": "Plane-wave PAW r²SCAN, at a cutoff of 390 eV, with no spin–orbit coupling, zero-point energy or entropy. The periodic cell has 200 sites and one guest for every 1.16 nm² of the interface, 11.6 Å from its images. Its size is fixed, and its second interface, whose atoms are held, is 14.0 Å away across the Al3Sc. The learned potential PET-MAD proposed forms at the interface from 32 starts. r²SCAN relaxed 2 of those forms, mostly the likeliest to be lowest. The perfect crystal, in a cell of 108 sites, was searched likewise. Throughout, the perfect crystal included, the guest replaces one Sc atom. It may prefer another sort of site, which isn't compared here. A guest beside a vacancy wasn't tried, and a large one may lie lower there. Nor was it tried on the sites of the SiC or inside that, where it may lie lower. Relaxations ran to 0.015 eV/Å, looser than the program's default, on 4 k-points with a Gaussian smearing of 0.25 eV. Each energy is a single point on 20 k-points, at a smearing of 0.15 eV, with a search for lower electronic states, extrapolated to no smearing. In those the program solves a few k-points and interpolates to the rest, which isn't its default, and the search's trials take a coarser mesh. The other cells' meshes are about as dense. The other methods are such single points on r²SCAN's lowest structures, scaled to their own volume of Al3Sc: PBEsol (390 eV, lengths × 0.9961) and RPBE (390 eV, lengths × 1.0128). Neighbours are an element's atoms up to 1.25 times as far as its nearest. A segregation energy is a form's energy less that of the guest's lowest form in the perfect crystal, so a negative one means that the interface binds it. Whether the guest would dissolve or precipitate isn't tested.", "known_errors": "In our tests on 6 cases at interfaces, twice the area moved the lowest segregation energy by 0.04 eV on average (8% of the mean size, and at most 0.11 eV), and the change in the work of separation by 0.07 eV on average (8% of the mean size, and at most 0.18 eV). Harder searches on other potentials found a form over 0.05 eV lower, in the bulk or at the interface, in none of 20 random cases, and on the faces in 4 of 20. None of those tests had a compound wire or SiO2. ", "lab_check": "Too few measurements could be compared to pass or fail our segregation energies at interfaces. Against the only one, a loosely measured enthalpy at Al's interface with Al₂O₃, r²SCAN bound the guest too weakly, by 57% of the measured size.", "clean_interface": {"method": "r²SCAN", "surface_cells_of_wire_and_partner": [4, 13], "angle_between_their_shortest_lattice_vectors_deg": 13.9, "wire_strain_percent": 0, "partner_principal_strains_percent": [4.1, 4.1], "wire_thickness_A": 14.0, "partner_thickness_A": 10.4, "wire_atoms_in_a_full_layer": 16, "wire_atoms_added_at_the_interface": 0, "wires_outer_layers": [{"atoms": 16, "spacing_from_the_partners_first_layer_A": 2.46}], "pairs_across_the_interface": {"Al-C": {"shortest_A": 3.12}, "Al-Si": {"shortest_A": 2.53, "within_2.78_A": {"pairs_per_nm2": 7.8, "mean_A": 2.61}}, "Sc-C": {"shortest_A": 3.06}, "Sc-Si": {"shortest_A": 2.69, "within_3.37_A": {"pairs_per_nm2": 6.1, "mean_A": 2.88}}}, "work_of_separation_J_m2": 2.43, "work_of_parting_one_layer_within_the_wire_J_m2": 2.27, "found_by": "learned potentials' searches over translations and the number of the wire's formula units, with the lowest forms relaxed in r²SCAN. The orientation and termination were chosen, and the interface was kept sharp."}, "in_the_perfect_crystal": [{"form": "in place of Sc", "r²SCAN": {"site_without_the_guest": {"neighbours": "12 Al at a mean 2.89 Å", "Voronoi_volume_A3": 17.1}, "guest_off_that_site_A": 1.26, "guest_to_neighbours_A": {"Al": [2.34, 2.35, 2.35, 2.35], "Sc": [2.81]}, "guest_Voronoi_volume_A3": 16.5, "largest_move_of_the_host_A": 0.18, "guest_Bader_charge_e": -2.08, "guest_Hirshfeld_moment_muB": 0.0}, "PBEsol": {"guest_Hirshfeld_moment_muB": 0.0}, "RPBE": {"guest_Hirshfeld_moment_muB": 0.0}}], "at_the_interface": [{"form": "in place of Sc, 0.7 Å from the plane (the tightest site)", "such_places_per_nm2": 0.86, "r²SCAN": {"site_without_the_guest": {"neighbours": "1 Si at a mean 2.69 Å and 9 Al at a mean 2.83 Å", "Voronoi_volume_A3": 17.0}, "guest_off_that_site_A": 0.76, "guest_to_neighbours_A": {"Si": [2.14], "Al": [2.61, 2.61, 2.62, 3.08, 3.08, 3.08]}, "guest_Voronoi_volume_A3": 17.2, "largest_move_of_the_host_A": 0.27, "guest_Bader_charge_e": -1.62, "guest_Hirshfeld_moment_muB": 0.0, "segregation_energy_eV": -2.36}, "PBEsol": {"guest_Hirshfeld_moment_muB": 0.0}, "RPBE": {"guest_Hirshfeld_moment_muB": 0.0}}, {"form": "in place of Sc, 0.7 Å from the plane (the roomiest site)", "such_places_per_nm2": 2.59, "r²SCAN": {"site_without_the_guest": {"neighbours": "9 Al at a mean 2.91 Å, 3 Si at a mean 3.14 Å and 1 C at a mean 3.06 Å", "Voronoi_volume_A3": 17.9}, "guest_off_that_site_A": 1.34, "guest_to_neighbours_A": {"Si": [2.15], "Al": [2.25, 2.33]}, "guest_Voronoi_volume_A3": 18.2, "largest_move_of_the_host_A": 0.44, "guest_Bader_charge_e": -1.72, "guest_Hirshfeld_moment_muB": 0.0, "segregation_energy_eV": -1.94}}], "lowest_form": {"segregation_energy_eV": {"r²SCAN": -2.36, "PBEsol": -2.25, "RPBE": -2.05}, "agreement": "The methods agree on the sign. In r²SCAN, PBEsol and RPBE the interface binds the guest. They span 0.31 eV, or 13% of the largest."}, "cohesion": {"method": "The cell is parted between its two materials by 13 Å of vacuum, with a dipole correction, and relaxed. The change in the work of separation is the guest's energy on the faces less that in its lowest form at the interface (Rice and Wang's measure), so a positive one strengthens it and a negative one embrittles it. This is ideal brittle parting, with no plasticity, and it matters only as far as the guest gathers there. r²SCAN relaxed 3 of the potential's forms on the faces. The two materials stay joined at the cell's second interface.", "lab_check": "This sort missed its lab check, of the sign of a guest's effect on adhesion. With the guest in the lowest form that counted on either face, r²SCAN (in some cases r²SCAN+rVV10) had the right sign in 12 of 13 cases where it lowers a measured adhesion, and in 6 of 11 where it raises one (3 of 11 before we found values on oxides' faces unsound, and stopped counting them). With the guest kept on the wire's face those were 9 of 13 and 9 of 11. Most of the measurements are loose, and a bare face can be far more reactive than a real one.", "doubts": ["Some of these results are doubtful; see the notes after them."], "with_the_guest_on_the_face_of_the_wire": {"form": "1.2 Å beyond the outermost plane of the face of Al3Sc, with one Sc site left empty 1.9 Å away", "r²SCAN": {"site_without_the_guest": {"neighbours": "9 Al at a mean 2.88 Å"}, "guest_off_that_site_A": 1.9, "guest_to_neighbours_A": {"Al": [2.26, 2.26]}, "largest_move_of_the_host_A": 0.22, "guest_Bader_charge_e": -1.54, "guest_Hirshfeld_moment_muB": 0.0, "change_in_work_function_eV": 0.18, "segregation_energy_eV": -2.1}, "PBEsol": {"guest_Hirshfeld_moment_muB": 0.0}, "RPBE": {"guest_Hirshfeld_moment_muB": 0.0}, "change_in_work_of_separation_eV_per_guest": {"r²SCAN": 0.27, "PBEsol": 0.51, "RPBE": 0.2}, "at_this_coverage": {"r²SCAN": {"J_m2": 0.04, "percent_of_the_clean_work": 1.5}}, "agreement": "The methods agree on the sign. In r²SCAN, PBEsol and RPBE it raises the work of this parting, which isn't the easiest. They span 0.31 eV, or 61% of the largest."}, "with_the_guest_on_the_face_of_the_other_material": {"form": "1.8 Å beyond the outermost plane of the face of SiC, with one Sc site left empty on the other face", "r²SCAN": {"site_without_the_guest": {"neighbours": "9 Al at a mean 2.88 Å"}, "guest_to_neighbours_A": {"Si": [2.28, 2.28], "C": [2.81, 3.27, 3.27]}, "largest_move_of_the_host_A": 0.2, "guest_Bader_charge_e": -1.22, "guest_Hirshfeld_moment_muB": 0.11, "change_in_work_function_eV": 0.03, "segregation_energy_eV": -2.27}, "PBEsol": {"guest_Hirshfeld_moment_muB": 0.04}, "RPBE": {"guest_Hirshfeld_moment_muB": 0.04}, "change_in_work_of_separation_eV_per_guest": {"r²SCAN": 0.09, "PBEsol": -0.09, "RPBE": -0.18}, "at_this_coverage": {"r²SCAN": {"J_m2": 0.01, "percent_of_the_clean_work": 0.5}}, "agreement": "The methods disagree on the sign. In PBEsol and RPBE it lowers the work of separation of the interface. In r²SCAN it raises the work of separation of the interface. They span 0.27 eV, or 150% of the largest."}, "notes_on_the_results": {"doubts": ["In r²SCAN, PBEsol and RPBE, on the faces, the cell without the guest is magnetic, and the guest can change its moments.", "The clean Al3Sc parts more easily within itself, so this isn't where the joint would break, and its own atoms may also gain by staying on the other face."]}}, "structure": {"about": "The lowest form at the interface, relaxed in r²SCAN, in Å, from the guest outwards. The interface is normal to z.", "cell": [[11.558, 0.0, 0.0], [-5.779, 10.01, 0.0], [-5.779, 3.337, 24.418]], "atoms": "S 0.00 0.00 0.00; Si 0.00 0.00 2.14; Al 1.16 2.27 -0.55; Al 1.38 -2.15 -0.55; Al -2.55 -0.13 -0.55; Al 3.03 0.17 -0.51; Al -1.67 2.54 -0.51; Al -1.37 -2.71 -0.51; C 1.34 1.27 2.63; C -1.77 0.52 2.63; C 0.43 -1.80 2.63; Al -0.08 1.63 -2.86; Al -1.38 -0.88 -2.86; Al 1.45 -0.76 -2.86; Si -2.17 2.32 1.96; Si 3.10 0.71 1.96; Si -0.93 -3.04 1.96; Si 0.92 3.06 1.94; Si -3.11 -0.73 1.94; Si 2.19 -2.33 1.94; Sc 2.87 1.73 -2.90; Sc -2.94 1.62 -2.90; Sc 0.06 -3.36 -2.90; C -0.84 3.58 2.61; C 3.52 -1.07 2.61; C -2.68 -2.52 2.61; Si -1.79 0.51 4.51; Si 1.34 1.29 4.51; Si 0.45 -1.81 4.51; Al 4.42 -2.34 -0.49; Al -4.38 2.58 -0.52; Al 1.38 4.13 -2.83; Al 2.89 -3.27 -2.83; Al -4.28 -0.88 -2.83; Al 4.40 -0.78 -2.83; Al -1.53 4.20 -2.83; Al -2.88 -3.42 -2.83; C -0.45 1.79 5.11; C -1.33 -1.29 5.11; C 1.78 -0.51 5.11; Sc 2.73 4.77 -0.39; Al 1.44 0.84 -5.25; Al -1.46 0.83 -5.25; Sc 2.76 -4.75 -0.39; Al 0.01 -1.68 -5.25; Sc -5.50 -0.02 -0.39; C -3.99 2.82 2.58; C 2.24 4.39 2.50; C -4.93 -0.26 2.50; C 2.68 -4.14 2.50; Si -0.87 3.58 4.49; Si -2.67 -2.55 4.49; Si 3.54 -1.04 4.49; Si 5.26 -1.60 1.94; Si -5.34 1.57 1.94; Sc -0.03 3.34 -5.21; Sc -2.89 -1.70 -5.21; Sc 2.91 -1.65 -5.21; C -3.58 1.01 5.08; C 2.67 2.59 5.08; C 0.91 -3.61 5.08; Al -5.76 1.65 -2.84; Si -4.00 2.82 4.48; Si 2.23 4.38 4.44; Si -4.91 -0.26 4.45; Si 2.68 -4.13 4.45; Al -4.33 4.19 -2.84; Si -4.48 4.60 1.95; Si 4.53 -4.66 1.94; Al 2.87 3.34 -5.24; Al -4.33 0.82 -5.24; Al 1.46 -4.16 -5.24; Al 4.34 0.84 -5.25; Al -2.90 3.33 -5.24; Al -1.44 -4.18 -5.25; C -2.66 4.09 5.07; C 0.46 4.88 5.07; C -4.45 -2.05 5.07; C 4.00 -2.84 5.07; C 5.78 -3.34 2.59; Si -0.45 1.79 7.00; Si -1.33 -1.29 6.99; Si 1.78 -0.51 7.00; Sc 5.78 -3.34 -2.87; Al 5.59 -5.02 -0.50; Al -7.13 2.50 -0.52; C 0.00 0.00 7.62; Sc 0.00 0.00 -7.62; Al -5.83 4.92 -0.52; Al 7.32 -2.66 -0.49; C -7.12 2.04 2.58; Si -3.57 1.01 6.98; Si 2.66 2.58 6.98; Si 0.91 -3.60 6.98; Al 4.33 -4.16 -5.23; Al 5.79 -1.67 -5.23; Si 5.78 -3.34 4.48; Al 1.45 2.49 -7.60; Al -2.89 0.01 -7.60; Al 1.43 -2.51 -7.60; Al 2.90 -0.02 -7.61; Al -1.46 -2.50 -7.61; Al -1.44 2.51 -7.61; C 0.87 3.07 7.58; C -3.10 -0.78 7.58; C 2.23 -2.29 7.58; C -2.24 2.29 7.59; C 3.10 0.79 7.59; C -0.87 -3.08 7.59; C -5.78 3.33 5.08; C -6.68 0.26 5.07; Sc -5.78 3.33 -5.19; C -6.23 5.14 2.58; Si 0.45 4.88 6.97; Si -4.45 -2.06 6.97; Si 4.00 -2.83 6.97; Si -2.67 4.11 6.98; Si 7.55 -3.76 1.94; Si -7.12 2.05 4.48; Si -7.52 3.83 1.94; Al -7.25 4.16 -2.84; Al 4.34 2.49 -7.60; Al -4.33 2.51 -7.60; Al -0.01 -5.01 -7.60; Al 4.33 -2.50 -7.60; Si -6.22 5.13 4.48; C -1.34 5.39 7.56; C -3.99 -3.86 7.56; C 5.34 -1.53 7.56; C -5.33 1.54 7.60; Si 0.00 0.00 9.52; Sc 2.89 -4.99 -7.64; Sc 5.79 -0.01 -7.63; Si -6.66 0.26 6.98; Si -5.78 3.33 6.99; Al 7.21 -4.18 -5.23; C -4.45 4.62 7.60; Si 0.86 3.09 9.48; Si -3.10 -0.80 9.48; Si 2.25 -2.29 9.48; Si -2.22 2.35 9.48; Si 3.14 0.74 9.48; Si -0.92 -3.10 9.48; Al 0.03 1.70 -9.94; Al 1.46 -0.88 -9.94; Al -1.49 -0.83 -9.94; C -1.77 0.47 10.16; C 1.30 1.30 10.16; C 0.48 -1.78 10.16; Sc 2.93 1.58 -10.00; Sc -2.84 1.75 -10.00; Sc -0.09 -3.34 -10.00; C -0.93 3.62 10.05; C -2.67 -2.62 10.05; C 3.60 -1.01 10.05; Al 5.78 -5.01 -7.60; Al 7.23 -2.50 -7.60; Al 2.86 -3.33 -10.01; Al 4.35 -0.89 -10.00; Si -5.30 1.52 9.51; Si -1.34 5.43 9.47; C -7.99 5.65 5.07; C -4.83 -0.28 10.05; C -3.98 2.86 10.16; C -7.55 3.84 7.60; Si -6.18 -1.56 9.47; Si -4.45 4.65 9.51; Al 1.42 -5.80 -9.95; Al 5.83 1.67 -9.94; Sc 5.78 -3.34 -9.97; C 5.78 -3.34 9.99; Si -8.00 5.64 6.98; C -3.12 5.96 10.05; Al 0.15 1.62 12.06; Al -1.48 -0.68 12.06; Al 1.33 -0.95 12.06; Al 4.37 -5.80 -10.00; Al 7.25 -0.82 -10.01; Sc -2.97 1.63 12.07; C -7.09 2.01 10.16; Sc 8.65 -5.01 -7.63; Si -7.58 3.83 9.51; Al -1.18 4.02 12.08; Al -2.89 -3.04 12.08; Al 4.08 -0.99 12.08; Al -4.59 -0.73 12.05; C -6.27 5.13 10.16; Al -4.34 3.96 12.17; Al 8.62 -3.33 -10.00; Al -5.96 1.77 12.17; Al 7.23 -5.87 -10.01; Sc 5.78 -3.34 12.18; Al -2.85 6.39 12.05; C -9.38 4.32 10.05; Al -7.04 4.27 12.17; Sc -5.71 6.62 12.07; Si -9.82 6.13 9.47; Sc -8.66 1.75 12.07; Al 10.09 -5.89 -9.94; Al -9.89 4.34 12.05"}, "run_times": ["relaxations with the learned potential PET-MAD, which propose the guest's sites, 3 runs (108 to 200 atoms): 122 to 244 s each on 16 vCPUs (AMD EPYC, Intel Xeon).", "r²SCAN relaxation, 6 runs (108 to 200 atoms): 45 to 217 s each on 8 vCPUs (AMD EPYC, Intel Xeon).", "r²SCAN single point, with a search for lower electronic states, in the DFT code, 2 runs (108 atoms): 245 to 304 s each on 8 vCPUs (AMD EPYC).", "PBEsol stresses of the perfect crystal, for its lattice, in the DFT code (4 atoms): 5 s on 16 vCPUs (AMD EPYC).", "PBEsol single point, with a search for lower electronic states, in the DFT code, 2 runs (108 atoms): 100 to 123 s each on 8 vCPUs (AMD EPYC, Intel Xeon).", "RPBE stresses of the perfect crystal, for its lattice, in the DFT code (4 atoms): 5 s on 16 vCPUs (AMD EPYC).", "RPBE single point, with a search for lower electronic states, in the DFT code, 2 runs (108 atoms): 100 to 108 s each on 8 vCPUs (AMD EPYC, Intel Xeon).", "r²SCAN single point, with a search for lower electronic states, in the DFT code, 3 runs (200 atoms): 25 to 62 s each on one H200.", "r²SCAN single point, with a search for lower electronic states, in the DFT code, 2 runs (200 atoms): 418 to 495 s each on 16 vCPUs (AMD EPYC).", "PBEsol single point, with a search for lower electronic states, in the DFT code (200 atoms): 241 s on 16 vCPUs (Intel Xeon).", "PBEsol single point, with a search for lower electronic states, in the DFT code, 2 runs (200 atoms): 20 s each on one H200.", "RPBE single point, with a search for lower electronic states, in the DFT code (200 atoms): 326 s on 16 vCPUs (Intel Xeon).", "RPBE single point, with a search for lower electronic states, in the DFT code, 2 runs (200 atoms): 20 to 24 s each on one H200.", "r²SCAN relaxation, in which at least one calculation stopped for want of memory, 8 runs: 409 to 1,241 s each on 8 vCPUs (AMD EPYC, AMD EPYC 9755, Intel Xeon).", "r²SCAN relaxation, 2 runs (200 atoms): 13 to 16 s each on one H200.", "r²SCAN relaxation, 3 runs (200 atoms): 525 to 2,863 s each on 16 vCPUs (AMD EPYC, Intel Xeon).", "r²SCAN relaxation, 3 runs (200 atoms): 17 s each on one H100.", "r²SCAN single point, with a search for lower electronic states, in the DFT code, 4 runs (200 atoms): 28 to 62 s each on one H100.", "PBEsol single point, with a search for lower electronic states, in the DFT code, 2 runs (200 atoms): 21 to 65 s each on one H100.", "RPBE single point, with a search for lower electronic states, in the DFT code, 2 runs (200 atoms): 23 to 65 s each on one H100."]}